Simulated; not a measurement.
{"formula": "Sc2PdZn", "space_group": "Fm-3m", "property": "orbital make-up of the electronic states", "method": {"name": "r²SCAN, with Löwdin's projections of the states", "program": "our DFT code", "known_error": "In our tests on 61 crystals, our DFT code and VASP agreed within 0.05 eV on a centre and 1 point on a share nine times in ten, but another choice of orbitals often changes a share by 10 to 60% of itself, and typically moves a centre by 0.1 eV, or by 0.3 for an early metal's d and 0.7 for a metal's p."}, "notes": ["Our DFT code projects the states on free atoms' orbitals, made orthogonal by Löwdin's method, and our own script averages over energy, so counts and shares are approximate.", "A shell's centre is the mean energy of the middle 80% of its filled states, over all its element's atoms, and its marks are the means around their 10% and 90% points. Its count includes its share of the bonds, so a formally empty shell has one too.", "In our tests against measurement (in arXiv:1505.05245 and arXiv:2007.11150), r²SCAN put the d states of Zn and Cd 1.6 to 3.2 eV too high.", "Energies are from the Fermi level, and states are counted down to −12 eV, or −17 for Sc 3d and Zn 3d. A shell may have gaps between its marks, so its centre is a mean and needn't be a level. Weight in a distant band can pull a mark far out, and the centre too.", "Densities of states are of both spins, and are converged to about 5%, except beside narrow peaks and in dips. Those at the Fermi level are averaged over about 0.1 eV, so beside a steep edge they take in its tail.", "The rest of the states lies in shells that aren't named, such as most elements' outer s, or in no orbital, as between the atoms. Most metals' empty p shells aren't projected on, so their neighbours' counts and shares take in part of that weight.", "The d shell of Sc is wide enough to take in part of the neighbours' states, so its weight in the filled states and at the Fermi level can be too high."], "structure": {"cell": {"a": 6.625}, "sites": [["Sc", "8c", 0.25, 0.25, 0.25], ["Pd", "4a", 0, 0, 0], ["Zn", "4b", 0.5, 0.5, 0.5]], "relaxed_in": "r²SCAN", "starting_structure": "a calculated one from the Open Quantum Materials Database"}, "values": {"filled_shells": {"Sc 3d": {"electrons_per_atom": 1.9, "centre_eV": -1.93, "lower_mark_eV": -4.5, "upper_mark_eV": -0.3}, "Pd 4d": {"electrons_per_atom": 9.3, "centre_eV": -3.62, "lower_mark_eV": -4.2, "upper_mark_eV": -2.8}, "Zn 3d": {"electrons_per_atom": 9.9, "centre_eV": -7.38, "lower_mark_eV": -7.4, "upper_mark_eV": -7.3}}, "states_at_the_fermi_level_per_eV_per_atom": 0.56, "mean_states_per_eV_per_atom_in_ranges_from_the_fermi_level": {"−1.5 to 0 eV": 0.59, "−0.3 to 0 eV": 0.58, "0 to 0.3 eV": 0.56, "0 to 1.5 eV": 1.02}, "shares_at_the_fermi_level_percent": {"Sc 3d": 60, "Pd 4d": 8, "the rest": 31}, "states_at_the_fermi_level_per_eV_per_atom_of_its_element": {"Sc 3d": 0.67, "Pd 4d": 0.17, "Zn 3d": 0.011}}, "ground_state": {"method": "r²SCAN", "program": "our DFT code", "energy_above_hull_meV_per_atom": 17, "magnetic_order": "none"}, "notes_on_the_results": {"notes": ["Within 1.5 eV of the Fermi level the density of states, per eV and atom and averaged over about 0.1 eV, is highest (2.12) at +0.75 eV. It stays above half of that from +0.58 to +0.88 eV. Within 1.5 eV of the Fermi level it is lowest (0.30) at the lower end of that range.", "The remaining notes are on the crystal's structure and ground state.", "The crystal lies 17 meV per atom above another structure of this formula, one from OQMD in space group P4/mmm."]}, "run_times": {"this_property": ["Our DFT code, r²SCAN single point with density of states (4 atoms, 9×9×9 k-mesh, 17×17×17 k-mesh for the density of states): 14 s on 4 vCPUs (Intel Xeon)."]}}